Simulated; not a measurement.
{"formula": "CaLa2Au", "space_group": "P4mm", "property": "relaxed structure and formation energy", "method": {"name": "r²SCAN", "program": "dft", "known_error": "On alloys and other crystals with few anions or none in our tests, it missed measured formation enthalpies by 0.05 eV per atom and volumes by 1.5% on average. Its competing phases and elements may have used any of our builds. Put on one zero, their energies agreed within 0.13 meV per atom in nine of ten, but about one magnetic run in fifty ended in another state."}, "notes": ["A learned potential took the relaxation's first steps, and DFT finished it. No distortion of lower symmetry was looked for, except any that an order of spins or orbitals brings, so the crystal may be unstable against one.", "The values with spin–orbit coupling rest on a further run, with no atom moved and the spins started along c. All the others leave it out.", "The hull is built from a list of measured and predicted phases of these elements, in the same method. Most of those were relaxed by a learned potential and then loosely by DFT, which in a few left the potential's cell as it was.", "In our tests the cohesive energies of 22 transition metals missed by 0.4 eV per atom on average, and a compound carries its elements' errors in proportion.", "The states at the Fermi level are averaged over about 0.1 eV.", "A label such as La1 counts that element's sites, in the structure's order.", "The formation energy is relative to fcc Ca, double hcp La and fcc Au.", "Our list of phases has no other structure of this formula, so none was compared.", "r²SCAN can give a metal moments that are too large, or that the real one lacks, and can choose the wrong order."], "caution": "Some of these results are doubtful; see the notes after them.", "values": {"formation_energy_eV_per_atom": -0.408, "energy_above_hull_meV_per_atom": 77, "cohesive_energy_eV_per_atom": 3.75, "band_gap_eV": 0.0, "states_at_fermi_level_per_eV_per_atom": 0.91, "unenhanced_sommerfeld_coefficient_mJ_per_K2_per_mol_of_atoms": 2.14, "density_g_per_cm3": 6.61, "volume_Å3_per_atom": 32.35, "magnetic_order": "antiferromagnetic", "kind_of_order_is_decided_in_this_method": true, "net_moment_μB_per_formula_unit": 0.0, "formation_energy_with_spin_orbit_eV_per_atom": -0.415, "band_gap_with_spin_orbit_eV": 0.0, "states_at_fermi_level_with_spin_orbit_per_eV_per_atom": 0.9, "dimensions_of_bonding": 3, "is_polar": true, "nearest_neighbours_Å": {"Ca–Au": 3.17, "La–Au": 3.21, "La–La": 3.74}, "neighbours": {"Ca": "4 Au at 3.17 Å, 5 La (1 at 3.57 and 4 at 4.02 Å) and 4 Ca at 3.74 Å", "La1": "4 Au at 3.21 Å, 1 Ca at 3.57 Å and 8 La (4 at 3.74 and 4 at 3.75 Å)", "La2": "8 La (4 at 3.74 and 4 at 3.75 Å) and 4 Ca at 4.02 Å", "Au": "4 Ca at 3.17 Å and 4 La at 3.21 Å"}, "shortest_distances_of_other_pairs_Å": {"Au–Au": 3.74}, "lowest_mixture_of_other_formulas": [{"formula": "La2Au", "space_group": "Pnma", "share_of_atoms": 0.45, "formation_energy_eV_per_atom": -0.632, "structure_is_from": "the Materials Project"}, {"formula": "Ca5Au2", "space_group": "C2/c", "share_of_atoms": 0.35, "formation_energy_eV_per_atom": -0.573, "structure_is_from": "the Materials Project"}, {"formula": "La", "share_of_atoms": 0.2}], "energy_above_that_mixture_meV_per_atom": 77}, "structure": {"cell": {"a": 3.738, "c": 9.264}, "sites": [["Ca", "1a", 0, 0, 0], ["La", "1a", 0, 0, 0.3859], ["La", "1b", 0.5, 0.5, 0.6727], ["Au", "1b", 0.5, 0.5, 0.1892]], "relaxed_in": "r²SCAN", "before_relaxation": {"source": "a calculated one from the Alexandria database", "space_group": "P4mm", "cell": {"a": 3.727, "c": 9.253}, "sites": [["Ca", "1a", 0, 0, 0], ["La", "1a", 0, 0, 0.3898], ["La", "1b", 0.5, 0.5, 0.6783], ["Au", "1b", 0.5, 0.5, 0.19]]}}, "notes_on_the_results": {"notes": ["In its magnetic order, a distortion strains the crystal by up to 0.3% and shifts atoms by up to 0.02 Å, which is averaged out in the structure that is given."]}, "run_times": {"relaxation_and_ground_state": ["The learned potential PET-MAD, first guess at the structure, which DFT may not use (4 atoms): 14 s on 4 vCPUs (AMD EPYC).", "r²SCAN single point, 10 runs: from 10 s (4 atoms, 256 k-points, light settings) to 2.1 min (8 atoms, 128 k-points, spin-polarised, light settings) on 4 vCPUs (Intel Xeon), summing to 9.8 min.", "r²SCAN relaxation (4 atoms, 294 k-points, spin-polarised, 5 steps): 89 s on 4 vCPUs (Intel Xeon).", "r²SCAN relaxation, 5 runs (spin-polarised, 5 steps): from 77 s (8 atoms, 168 k-points) to 13 min (8 atoms, 980 k-points) on 16 vCPUs (Intel Xeon), summing to 18 min.", "r²SCAN single point with band energies (8 atoms, 980 k-points, bands at 253 k-points, spin-polarised): 2.0 min on 16 vCPUs (AMD EPYC).", "r²SCAN single point with density of states (8 atoms, 72 k-points, 576-point k-mesh for the density of states, spin-polarised): 2.0 min on 16 vCPUs (Intel Xeon).", "r²SCAN+SOC single point with density of states (8 atoms, 72 k-points, 576-point k-mesh for the density of states): 4.0 min on 16 vCPUs (Intel Xeon).", "Together these used 7.8 vCPU-hours."]}}